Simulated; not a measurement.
{"formula": "ZnNi9O10", "space_group": "P-1", "property": "phonon spectrum", "method": {"name": "harmonic phonons by finite displacements in r²SCAN+U", "program": "The DFT code for the forces and phonopy 4.13 for the interpolation, with our own scripts for the force constants and sums", "known_error": "In our tests of r²SCAN on magnetic insulators, mostly with a U, the highest optical frequency at Γ, without any longitudinal shift, was typically 1% from the measured one and at worst 35% (17 crystals), and the entropy, which lacks the spins' part, up to 22% too low (4)."}, "notes": ["The force constants are from frozen waves at 8 distinct wavevectors, on a superlattice that is at least 10 Å across.", "The LO–TO splitting is from Born charges and ε∞ found by perturbation theory with PBEsol+U, on the crystal as relaxed in PBEsol+U, with a U of 6.2 eV on Ni, so the longitudinal modes and the highest frequency are less sure than the rest.", "The optical frequencies at Γ are without the shift of the longitudinal modes.", "The sums over the modes are given whether or not the crystal survives to each temperature, and leave out anharmonicity, thermal expansion and the spins' part.", "The forces are those of its calculated ferrimagnetic order at 0 K.", "An instability between the calculated wavevectors could be missed, as could a weak one to a uniform strain.", "The Debye temperature is that of a Debye spectrum with the same mean frequency, and can lie far from the usual one, which rests on the sound waves.", "The dispersion's lines are in the reciprocal axes of the conventional cell, and run from Γ up to the wave that doubles the primitive cell. A point with * is interpolated, which is least sure for the lowest branches, and can make a real mode imaginary. At ζ = 0 the longitudinal modes have their shift for that direction.", "Wavevectors q are in the reciprocal axes of the conventional cell.", "The remaining notes are on the crystal's structure and ground state.", "In our tests on oxides of divalent Mn or Ni, the gap in r²SCAN with a U was mostly too narrow, by up to 1.8 eV.", "r²SCAN+U can choose the wrong magnetic order, or give one to a crystal that really has none."], "structure": {"cell": {"a": 5.137, "b": 5.924, "c": 6.625, "alpha": 102.82, "beta": 97.42, "gamma": 106.81}, "sites": [["Zn", "1a", 0, 0, 0], ["Ni", "1c", 0, 0.5, 0], ["Ni", "2i", 0.2002, 0.4004, 0.4005], ["Ni", "2i", 0.2008, 0.8998, 0.3998], ["Ni", "2i", 0.3988, 0.3, 0.7992], ["Ni", "2i", 0.3998, 0.7996, 0.7998], ["O", "2i", 0.0995, 0.4504, 0.7002], ["O", "2i", 0.1006, 0.9493, 0.6976], ["O", "2i", 0.3017, 0.3524, 0.101], ["O", "2i", 0.3025, 0.849, 0.1009], ["O", "2i", 0.5002, 0.7497, 0.5009]], "relaxed_in": "r²SCAN+U (U = 2.4 eV on Ni)", "starting_structure": "a calculated one from the Materials Project"}, "values": {"has_imaginary_modes": false, "highest_frequency_cm-1": 569, "optical_frequencies_at_gamma_cm-1": [154, 165, 168, 168, 188, 188, 192, 196, 197, 199, 202, 205, 205, 206, 210, 219, 223, 226, 253, 262, 270, 274, 277, 278, 296, 302, 323, 326, 333, 350, 356, 370, 376, 377, 377, 378, 382, 384, 385, 391, 394, 397, 406, 406, 408, 409, 437, 438, 476, 476, 506, 507, 521, 522, 523, 525, 547], "highest_longitudinal_frequency_at_gamma_cm-1": 569, "frequencies_at_zone_boundary_cm-1": {"q = (0, 0, 1/2)": [95, 96, 101, 102, 165, 168, 173, 177, 181, 186, 190, 191, 200, 202, 202, 203, 207, 207, 218, 229, 234, 238, 262, 266, 271, 276, 281, 289, 291, 324, 328, 330, 350, 359, 370, 373, 373, 375, 378, 378, 381, 381, 385, 388, 411, 414, 418, 425, 431, 436, 474, 494, 495, 505, 506, 529, 530, 546, 554, 559], "q = (0, 1/2, 0)": [107, 110, 116, 117, 164, 172, 178, 179, 190, 191, 195, 200, 202, 205, 207, 213, 214, 216, 217, 223, 230, 238, 251, 259, 276, 279, 279, 282, 284, 286, 343, 357, 357, 362, 367, 375, 381, 383, 384, 385, 388, 390, 396, 402, 403, 404, 424, 426, 437, 441, 477, 477, 503, 504, 510, 510, 530, 532, 546, 551], "q = (1/2, 0, 0)": [123, 127, 135, 138, 159, 161, 168, 169, 178, 179, 185, 191, 192, 199, 202, 203, 206, 208, 220, 221, 225, 228, 264, 265, 272, 274, 277, 291, 295, 323, 328, 331, 348, 348, 357, 358, 376, 378, 380, 383, 386, 387, 397, 402, 406, 411, 411, 415, 419, 426, 474, 493, 493, 504, 505, 529, 530, 546, 555, 559], "q = (1/2, 1/2, 0)": [126, 131, 133, 140, 156, 159, 165, 174, 174, 190, 191, 194, 200, 203, 206, 211, 211, 212, 214, 217, 236, 237, 267, 272, 275, 280, 281, 285, 286, 291, 347, 362, 363, 366, 371, 376, 383, 383, 388, 390, 391, 395, 398, 399, 401, 404, 407, 407, 416, 419, 499, 500, 507, 507, 510, 511, 518, 520, 530, 534], "q = (0, 1/2, 1/2)": [129, 130, 130, 131, 153, 162, 164, 176, 189, 192, 201, 206, 207, 211, 218, 219, 220, 221, 222, 222, 226, 228, 250, 258, 258, 263, 263, 266, 289, 295, 338, 345, 352, 359, 362, 363, 363, 365, 392, 396, 403, 405, 407, 409, 410, 410, 427, 430, 431, 435, 478, 479, 481, 481, 515, 515, 535, 538, 564, 565], "q = (1/2, 0, 1/2)": [133, 138, 145, 152, 155, 166, 169, 174, 179, 181, 182, 187, 190, 198, 200, 201, 207, 207, 218, 225, 241, 243, 250, 258, 266, 268, 275, 279, 280, 322, 328, 329, 342, 343, 360, 360, 367, 367, 371, 372, 385, 386, 407, 408, 411, 413, 418, 425, 436, 438, 473, 474, 476, 505, 506, 544, 547, 548, 551, 556], "q = (1/2, 1/2, 1/2)": [140, 147, 151, 156, 158, 163, 166, 174, 177, 179, 181, 188, 190, 191, 198, 205, 207, 217, 233, 242, 243, 250, 258, 260, 269, 272, 273, 274, 279, 284, 337, 346, 353, 358, 377, 378, 382, 383, 385, 388, 393, 395, 397, 401, 401, 404, 405, 408, 444, 448, 471, 471, 509, 509, 513, 516, 523, 526, 541, 545]}, "dispersion_cm-1": {"(ζ, 0, 0)": {"ζ = 0": [0, 0, 0, 154, 166, 167, 169, 188, 188, 191, 196, 197, 199, 202, 205, 205, 206, 210, 219, 223, 226, 253, 261, 270, 274, 277, 278, 297, 302, 323, 326, 333, 350, 356, 370, 376, 377, 378, 380, 384, 384, 387, 394, 397, 405, 406, 408, 409, 437, 438, 476, 476, 506, 507, 521, 522, 523, 525, 547, 569], "ζ = 1/4*": [64, 72, 119, 150, 156, 163, 172, 178, 183, 189, 190, 191, 192, 197, 199, 204, 208, 210, 215, 221, 225, 248, 266, 269, 277, 280, 287, 290, 307, 309, 327, 341, 347, 351, 353, 364, 367, 378, 381, 382, 384, 390, 399, 402, 404, 411, 413, 424, 428, 440, 461, 477, 490, 509, 510, 530, 535, 539, 545, 567], "ζ = 1/2": [123, 127, 135, 138, 159, 161, 168, 169, 178, 179, 185, 191, 192, 199, 202, 203, 206, 208, 220, 221, 225, 228, 264, 265, 272, 274, 277, 291, 295, 323, 328, 331, 348, 348, 357, 358, 376, 378, 380, 383, 386, 387, 397, 402, 406, 411, 411, 415, 419, 426, 474, 493, 493, 504, 505, 529, 530, 546, 555, 559]}, "(0, ζ, 0)": {"ζ = 0": [0, 0, 0, 155, 165, 167, 168, 188, 188, 191, 196, 197, 199, 202, 205, 205, 206, 210, 219, 223, 226, 253, 261, 270, 274, 277, 278, 296, 302, 323, 326, 333, 350, 356, 375, 376, 377, 378, 378, 384, 384, 391, 394, 397, 405, 406, 408, 409, 437, 438, 476, 476, 506, 507, 521, 522, 523, 525, 547, 568], "ζ = 1/4*": [56, 60, 108, 149, 158, 163, 175, 178, 181, 188, 194, 196, 201, 203, 205, 206, 209, 212, 224, 227, 240, 255, 261, 263, 267, 268, 281, 285, 298, 307, 337, 344, 360, 362, 367, 368, 376, 378, 380, 383, 387, 392, 397, 403, 404, 409, 413, 421, 431, 444, 484, 485, 487, 506, 517, 520, 523, 528, 545, 563], "ζ = 1/2": [107, 110, 116, 117, 164, 172, 178, 179, 190, 191, 195, 200, 202, 205, 207, 213, 214, 216, 217, 223, 230, 238, 251, 259, 276, 279, 279, 282, 284, 286, 343, 357, 357, 362, 367, 375, 381, 383, 384, 385, 388, 390, 396, 402, 403, 404, 424, 426, 437, 441, 477, 477, 503, 504, 510, 510, 530, 532, 546, 551]}, "(0, 0, ζ)": {"ζ = 0": [0, 0, 0, 154, 166, 167, 169, 188, 188, 191, 196, 198, 199, 202, 205, 205, 206, 210, 219, 223, 226, 253, 261, 270, 274, 277, 278, 296, 302, 323, 326, 333, 350, 356, 372, 376, 377, 378, 379, 383, 384, 391, 394, 397, 405, 406, 408, 409, 437, 438, 476, 476, 506, 507, 521, 522, 523, 525, 547, 568], "ζ = 1/4*": [49, 52, 94, 133, 146, 169, 172, 175, 188, 191, 194, 198, 198, 204, 204, 207, 208, 214, 221, 228, 232, 243, 261, 267, 272, 277, 278, 280, 313, 320, 326, 343, 345, 356, 364, 370, 373, 375, 377, 378, 381, 384, 392, 403, 405, 411, 416, 425, 433, 436, 471, 493, 496, 508, 510, 512, 538, 540, 545, 566], "ζ = 1/2": [95, 96, 101, 102, 165, 168, 173, 177, 181, 186, 190, 191, 200, 202, 202, 203, 207, 207, 218, 229, 234, 238, 262, 266, 271, 276, 281, 289, 291, 324, 328, 330, 350, 359, 370, 373, 373, 375, 378, 378, 381, 381, 385, 388, 411, 414, 418, 425, 431, 436, 474, 494, 495, 505, 506, 529, 530, 546, 554, 559]}}, "density_of_states": {"bin_width_cm-1": 40, "percent_of_modes": [0, 1, 2, 6, 14, 13, 9, 5, 7, 15, 11, 3, 7, 7, 1]}, "mean_frequency_cm-1": 319, "mean_frequency_by_element_cm-1": {"Zn": 184, "Ni": 230, "O": 413}, "debye_temperature_of_the_mean_frequency_K": 613, "widest_gap_cm-1": 0, "zero_point_energy_meV_per_atom": 59.4, "vibrational_free_energy_meV_per_atom": {"50 K": 59, "100 K": 58, "200 K": 51, "298 K": 35, "600 K": -51, "1000 K": -221}, "vibrational_entropy_J_per_K_mol_atoms": {"50 K": 0.5, "100 K": 3.4, "200 K": 11.6, "298 K": 19.0, "600 K": 34.5, "1000 K": 46.8}, "isochoric_heat_capacity_J_per_K_mol_atoms": {"50 K": 1.7, "100 K": 7.4, "200 K": 16.3, "298 K": 20.2, "600 K": 23.6, "1000 K": 24.4}, "isochoric_specific_heat_at_298_K_J_per_g_K": 0.537, "mean_on_site_force_constant_N_per_m": {"Zn": 146, "Ni": 203, "O": 169}, "rms_displacement_along_one_axis_at_298_K_Å": {"Zn": 0.068, "Ni": 0.06, "O": 0.069}, "rms_displacement_along_one_axis_at_0_K_Å": {"Zn": 0.039, "Ni": 0.037, "O": 0.053}, "rms_displacement_by_axis_at_298_K_Å": {"Zn": {"a": 0.068, "b": 0.068, "c": 0.068}, "Ni": {"a": 0.06, "b": 0.061, "c": 0.06}, "O": {"a": 0.069, "b": 0.069, "c": 0.069}}}, "ground_state": {"method": "r²SCAN+U", "program": "dft", "energy_above_hull_meV_per_atom": 13, "magnetic_order": "ferrimagnetic"}, "notes_on_the_results": {"notes": ["The zone's boundary is listed only where a wave doubles the cell. The softest mode there has 59% of its kinetic energy on Ni, 24% on Zn and 17% on O, and moves the atoms mostly along b. Zn moves furthest.", "The spectrum has no gap wider than 6 cm⁻¹."]}, "run_times": {"this_property": ["r²SCAN+U single point, 286 runs (spin-polarised): from 14 s (20 atoms, 96 k-points) to 2.4 min (40 atoms, 48 k-points) on 16 vCPUs, summing to 4.4 h.", "PBEsol+U single point (20 atoms, 60 k-points, spin-polarised): 21 s on 4 vCPUs (AMD EPYC).", "PBEsol+U single point (20 atoms, 240 k-points, spin-polarised): 23 s on 16 vCPUs (AMD EPYC).", "PBEsol+U relaxation (20 atoms, 60 k-points, spin-polarised, 5 steps): 12 s on 16 vCPUs (AMD EPYC).", "PBEsol+U single point with band energies, 2 runs (20 atoms, 240 k-points, spin-polarised): 24 s (bands at 14 k-points) and 34 s (bands at 204 k-points) on 16 vCPUs (AMD EPYC).", "PBEsol+U DFPT permittivity and Born charges with their ground state (20 atoms, 80 k-points, further k-points of its own for the field's response, spin-polarised): 1.7 min on 16 vCPUs (AMD EPYC).", "phonopy, phonon spectrum and thermal properties from given force constants (20 atoms): 11 s on 4 vCPUs (AMD EPYC).", "phonopy, phonon density of states from given force constants (20 atoms): 6 s on 4 vCPUs (AMD EPYC).", "phonopy, phonon dispersion from given force constants (20 atoms): 2 s on 4 vCPUs (AMD EPYC).", "Together these used 72 vCPU-hours."]}}